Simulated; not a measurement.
{"formula": "SnTaS2", "space_group": "P6_3/mmc", "property": "Seebeck coefficient against doping and temperature", "of": {"carriers": "holes"}, "method": {"name": "Boltzmann equation at a constant relaxation time, on r²SCAN's bands with spin–orbit coupling", "program": "The DFT code and BoltzTraP2 26.3.1", "known_error": "In our tests on six undoped semimetals at 300 K, it had the wrong sign in four, and missed the measured coefficients by 9 to 177 μV/K. In later tests with the DFT code on ScAs and WSi₂, whose bands overlap by over 1 eV, it had the right signs, and missed their small coefficients by up to 7 μV/K. Our only test on a doped crystal whose bands overlap by over 0.1 eV in r²SCAN was Cu₃SbSe₄, which is really a semiconductor, and there it missed measured coefficients by up to 340 μV/K."}, "notes": ["Each mass is that of one parabolic band with as many holes and the same conductivity or Seebeck coefficient. Those are of the holes alone, and count the undoped crystal's own among them. The Seebeck mass is null where no such band was found.", "The values without an axis are for grains of all orientations side by side.", "While one sign of carrier conducts, the coefficient depends on how the relaxation time changes with energy, and not on its length. The second set of values has scattering in proportion to the density of states, which in doped crystals missed measurements by more, nearly always falling short, and sometimes had the wrong sign. Among undoped semimetals it had the measured sign in CoSi, NbP, NbAs, TaAs and ScAs, but on r²SCAN's bands not in Fe₂VAl.", "Doping only moves the Fermi level in the static crystal's bands, which is crude at 10²¹ per cm³. Phonon drag and polarons are left out, and whether the crystal can be so doped or so heated isn't calculated."], "caution": "Some of these results are doubtful; see the notes after them.", "structure": {"cell": {"a": 3.328, "c": 17.516}, "sites": [["Sn", "2a", 0, 0, 0], ["Ta", "2c", "1/3", "2/3", 0.25], ["S", "4e", 0, 0, 0.1615]], "relaxed_in": "r²SCAN", "starting_structure": "a measured one from the Crystallography Open Database"}, "values": {"seebeck_coefficient_microvolt_per_K": null}, "ground_state": {"method": "r²SCAN", "program": "dft", "energy_above_hull_meV_per_atom": 2, "magnetic_order": "none"}, "notes_on_the_results": {"notes": ["The interpolation puts a band edge 59 meV beyond every calculated level, which is more than our check allows. So the figures are only a guide, and aren't counted as this crystal's values.", "The undoped crystal's own electrons and holes change the coefficient by 10 μV/K or more up to 10²¹ per cm³ at 300 K, up to 10²¹ at 600 K and up to 10²¹ at 900 K, and the second set's often at heavier doping and lower temperature too. Those values, of which some even have their sign reversed, hang on the overlap, and on giving electrons and holes the same relaxation time. r²SCAN can close a real gap.", "The bands have an overlap of 3.86 eV, against an overlap of 4.11 eV without spin–orbit coupling. A narrow gap or an overlap can change much with the method, and these results with it.", "Within 0.3 eV of their top, the valence bands have maxima at A (one valley). Valleys with a barrier of under 15 meV between them count as one.", "BoltzTraP2 interpolated the bands from 701 k-points that symmetry leaves distinct, and misses further points in and around the overlap by about 6 meV.", "If the real crystal has a gap, even HSE06 may leave it too narrow or closed, since the structure was relaxed without one, which can move the bonds that set it.", "The undoped values hang on the overlap, and the coefficient above all on the assumption that electrons and holes have the same relaxation time. At 300 K the two sets disagree even in its sign, so the bands alone don't settle it.", "The highest power factor is sought among the dopings of 10¹⁷ to 10²¹ per cm³ that give the coefficient the carriers' own sign, and leave the Fermi level within 0.5 eV of the overlap. At 300 and 600 K it is still rising at one of those limits. At 900 K there is no such doping. At 300 and 600 K its coefficient is under 100 μV/K in size, so the carriers' own conduction of heat would leave a poor thermoelectric.", "The remaining notes are on the crystal's structure and ground state.", "Spin–orbit coupling takes the ground state's density of states at the Fermi level from 0.25 to 0.31 per eV per atom."]}, "run_times": {"this_property": ["r²SCAN+SOC single point with band energies, 4 runs (8 atoms, 441 k-points): from 13 s (bands at 32 k-points) to 35 s (bands at 242 k-points) on 16 vCPUs (AMD EPYC), summing to 1.7 min.", "BoltzTraP2, band interpolation and Boltzmann transport (8 atoms, 17 bands, 701 irreducible k-points): 82 s on 4 vCPUs (Intel Xeon).", "BoltzTraP2, band interpolation and search for valleys (8 atoms, 17 bands, 701 irreducible k-points): 50 s on 4 vCPUs (Intel Xeon).", "Together these used 36 vCPU-minutes."]}}